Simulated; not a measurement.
{"formula": "Tl5Se2Cl", "space_group": "P4/ncc", "property": "band gap under pressure", "method": {"name": "r²SCAN+rVV10, from cells of slightly less and more volume with the shape and atoms relaxed, at 0 K", "program": "dft", "known_error": "In our tests of r²SCAN on nine mostly stiff crystals without moments, the gap's dE/d ln V was on average 1.0 eV from the measured one and its dE/dP 7 meV per GPa, though a soft crystal's error per GPa can be many times that."}, "notes": ["The slopes leave out spin–orbit coupling, which can change them.", "The remaining notes are on the crystal's structure and ground state.", "Without spin–orbit coupling, a narrow gap in r²SCAN+rVV10 of a compound of Sb, Te, Hg or Tl can be too wide as well as too narrow.", "With spin–orbit coupling a gap in r²SCAN+rVV10 is usually too narrow, so it needn't be nearer the real one than the gap without."], "caution": "The crystal's structure or ground state is in some doubt; see the notes after the results.", "structure": {"origin_choice": 2, "cell": {"a": 8.562, "c": 12.789}, "sites": [["Tl", "4c", 0.25, 0.25, 0.202], ["Tl", "16g", 0.0866, 0.6187, 0.1025], ["Se", "8f", 0.0913, 0.9087, 0.25], ["Cl", "4c", 0.25, 0.25, 0.4505]], "relaxed_in": "r²SCAN+rVV10", "starting_structure": "a calculated one from the Materials Project"}, "values": {"gap_slope_with_pressure_meV_per_GPa": -171, "gap_slope_with_log_volume_eV": 4.41, "least_direct_gap_slope_with_log_volume_eV": 4.41, "hydrostatic_bulk_modulus_GPa": 25.8}, "ground_state": {"method": "r²SCAN+rVV10", "program": "dft", "energy_above_hull_meV_per_atom": 0, "band_gap_eV": 0.56, "band_gap_with_spin_orbit_eV": 0.41, "magnetic_order": "none"}, "notes_on_the_results": {"notes": ["With 2% less and more volume (steps of 0.02 in ln V), and the shape and atoms relaxed, the pressure changes by +0.55 and −0.48 GPa, which is a bulk modulus of 25.8 GPa. Each 1% of volume changes a by 0.27% and c by 0.47%.", "The r²SCAN+rVV10 gap changes by −89 meV when squeezed and by +87 meV when stretched, so dE/d ln V is 4.41 eV and dE/dP is −171.2 meV per GPa.", "The gap stays direct, so the least direct gap has nearly the same slope.", "The remaining notes are on the crystal's structure and ground state.", "Learned potentials relaxed some other structures of this formula and put them higher, and DFT didn't calculate them, so one may still be lower.", "The ground state's band edges weren't searched for again with spin–orbit coupling, so its gap with that may be too wide."]}, "run_times": {"this_property": ["r²SCAN+rVV10 relaxation in a fixed cell, 7 runs (32 atoms, 36 k-points): from 15 s (1 step) to 45 s (4 steps) on 16 vCPUs (Intel Xeon), summing to 3.1 min.", "r²SCAN+rVV10 single point with band energies, 3 runs (32 atoms, 36 k-points, bands at 21 k-points): 23 to 41 s each on 16 vCPUs (Intel Xeon), summing to 89 s.", "Together these used 73 vCPU-minutes."]}}